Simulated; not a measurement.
{"formula": "C8H10Cl2MnN4O2", "space_group": "C2/c", "property": "effective masses", "method": {"name": "r²SCAN+rVV10 without spin–orbit coupling or phonons, as the bare bands' conductivity masses, averaged over each edge's carriers at 300 K", "program": "The DFT code and BoltzTraP2 26.3.1", "known_error": "We have no test on magnets or on bands as narrow as its electrons' and holes', whose masses depend strongly on the functional, and whose real carriers often hop as small polarons."}, "notes": ["A carrier's mass is the harmonic mean over directions.", "The distance to the next band is the least at one k-point, among the states within 0.1 eV of the edge.", "The moments are held in their order, which a real crystal may have lost at 300 K. Another order, even of nearly the same energy, can halve or double a heavy mass.", "Values are capped at 50 mₑ. A heavier mass is only rough, and the interpolation's noise can make it far too light.", "Coordinates of k are in the reciprocal axes of the conventional cell.", "The remaining notes are on the crystal's structure and ground state.", "Without a U, the gap in r²SCAN+rVV10 of a compound with moments on an open d shell can be several times too narrow.", "r²SCAN+rVV10 can choose the wrong magnetic order, or give one to a crystal that really has none."], "caution": "Some of these results are doubtful; see the notes after them.", "structure": {"cell": {"a": 17.497, "b": 7.918, "c": 9.915, "beta": 123.67}, "sites": [["Mn", "4e", 0, 0.2191, 0.25], ["C", "8f", 0.0443, 0.0375, 0.5632], ["C", "8f", 0.1612, 0.2192, 0.631], ["C", "8f", 0.1628, 0.0488, 0.8279], ["C", "8f", 0.206, 0.1691, 0.7914], ["O", "8f", 0.0774, 0.2726, 0.9482], ["N", "8f", 0.0815, 0.0165, 0.2139], ["N", "8f", 0.0806, 0.1524, 0.5159], ["H", "8f", 0.0757, 0.3571, 0.8754], ["H", "8f", 0.0803, 0.3383, 0.0338], ["H", "8f", 0.1894, 0.3132, 0.5907], ["H", "8f", 0.1939, 0.0023, 0.9504], ["H", "8f", 0.2273, 0.2804, 0.1163], ["Cl", "8f", 0.1146, 0.4212, 0.2806]], "relaxed_in": "r²SCAN+rVV10", "starting_structure": "a measured one from the Crystallography Open Database"}, "values": {"electron_mass_mₑ": 7.2, "electron_masses_by_direction_mₑ": {"along b": 4.0, "at 19° from the normal to the ab plane": 7.0, "at 19° from a": 39}, "electron_density_of_states_mass_mₑ": 5.2, "effective_density_of_conduction_states_at_300_K_per_cm3": 3e+20, "conduction_bottom_at": "zone-boundary point k = (0, 0, 0.5)", "distance_to_the_next_conduction_band_of_its_spin_eV": 0.07, "hole_mass_mₑ": "over 50", "hole_masses_by_direction_mₑ": {"at 13° from the normal to the ab plane": "over 50", "across that direction": "over 50"}, "hole_density_of_states_mass_mₑ": 19, "effective_density_of_valence_states_at_300_K_per_cm3": 2e+21, "valence_top_at": "Γ", "distance_to_the_next_valence_band_of_its_spin_eV": 0.13}, "ground_state": {"method": "r²SCAN+rVV10", "program": "dft", "energy_above_hull_meV_per_atom": 200, "magnetic_order": "antiferromagnetic"}, "notes_on_the_results": {"notes": ["The valence band comes within 0.02 eV of its top at the zone-boundary point k = (0, 0, 0.5) too.", "Holes, whose edge lies at Γ: 430 mₑ at 13° from the normal to the ab plane and 140 across that direction, with a harmonic mean of 180. Their band comes within 0.02 eV of that edge at the zone-boundary point k = (0, 0, 0.5), where the gap counts as direct. Their density-of-states mass, with all bands and valleys, is 18.6 mₑ. At the edge's own wavevector, the next band of its spin lies 0.15 eV lower. Among the states within 0.1 eV of the edge, that vertical distance falls to about 0.13 eV.", "The gap of these bands, 1.39 eV, is well under HSE06's, 2.84, so their edges may be other states than the real ones, or have other shapes.", "The remaining notes are on the crystal's structure and ground state.", "Its volume ends 6% smaller than in the measured structure from which it began. The calculation leaves out thermal and zero-point expansion."]}, "run_times": {"this_property": ["r²SCAN+rVV10 single point with band energies, 5 runs (54 atoms, 72 k-points, spin-polarised): from 45 s (bands at 1 k-point) to 4.7 min (bands at 320 k-points) on 16 vCPUs (AMD EPYC), summing to 13 min.", "BoltzTraP2, band interpolation and Boltzmann transport (54 atoms, 10 bands, 156 irreducible k-points): 4 s on 4 vCPUs (AMD EPYC).", "Together these used 3.5 vCPU-hours."]}}